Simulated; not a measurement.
{"formula": "Ca3MgAu2", "space_group": "Immm", "property": "plasma frequency and Fermi velocity", "method": {"name": "r²SCAN", "program": "The DFT code and BoltzTraP2 26.3.1", "known_error": "In our tests on 28 metals, its plasma frequencies missed the measured ones by 13% in the median and were mostly too high, most of all in the magnets Fe and FeSn, at 1.7 and 2.6 times the measured."}, "notes": ["BoltzTraP2 interpolated the bands from 1533 irreducible k-points. The sums over the Fermi surface are at 300 K, without spin–orbit coupling. The plasma frequency is Drude's, unscreened. All electrons are taken to have one mean free path λ, which isn't calculated. Correlations that make electrons heavier are left out."], "values": {"plasma_frequency_eV": 3.83, "rms_fermi_velocity_1e5_m_per_s": 5.22, "resistivity_times_mean_free_path_1e-16_ohm_m2": 19.2, "lowest_plasma_frequency_eV": 2.53, "highest_plasma_frequency_eV": 4.35, "resistivity_times_mean_free_path_along_best_axis_1e-16_ohm_m2": 14.9, "resistivity_times_mean_free_path_along_worst_axis_1e-16_ohm_m2": 39.6}, "structure": {"cell": {"a": 4.307, "b": 4.587, "c": 16.028}, "sites": [["Ca", "2a", 0, 0, 0], ["Ca", "4j", 0.5, 0, 0.3213], ["Mg", "2c", 0.5, 0.5, 0], ["Au", "4j", 0.5, 0, 0.1288]], "relaxed_in": "r²SCAN", "starting_structure": "a calculated one from the Alexandria database"}, "ground_state": {"method": "r²SCAN", "program": "dft", "energy_above_hull_meV_per_atom": 58, "magnetic_order": "none"}, "notes_on_the_results": {"notes": ["The plasma frequency is 4.35 eV along a, 4.34 along b and 2.53 along c, with a root mean square of 3.83. On their own k-mesh, these sums have 0.55 states per eV and atom at the Fermi level.", "The resistivity times λ is 14.9 × 10⁻¹⁶ Ω m² along a, 15.7 along b and 39.6 along c, with a harmonic mean of 19.2."]}, "run_times": {"this_property": ["r²SCAN single point with band energies (6 atoms, 320 k-points, bands at 93 k-points): 16 s on 4 vCPUs (AMD EPYC).", "r²SCAN single point with band energies, 6 runs (6 atoms, 320 k-points): from 9 s (bands at 229 k-points) to 20 s (bands at 1,533 k-points) on 16 vCPUs (AMD EPYC), summing to 83 s.", "BoltzTraP2, band interpolation and Boltzmann transport, 4 runs (6 atoms, 5 bands): from 5 s (229 irreducible k-points) to 13 s (1,533 irreducible k-points) on 4 vCPUs (Intel Xeon), summing to 31 s.", "Together these used 25 vCPU-minutes."]}}